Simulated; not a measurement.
{"formula": "Ba2AuGaN", "space_group": "P2_1/m", "property": "plasma frequency and Fermi velocity", "method": {"name": "r²SCAN+rVV10", "program": "The DFT code and BoltzTraP2 26.3.1", "known_error": "In our tests on 28 metals, its plasma frequencies missed the measured ones by 13% in the median and were mostly too high, most of all in the magnets Fe and FeSn, at 1.7 and 2.6 times the measured."}, "notes": ["BoltzTraP2 interpolated the bands from 592 irreducible k-points. The sums over the Fermi surface are at 300 K, without spin–orbit coupling. The plasma frequency is Drude's, unscreened. All electrons are taken to have one mean free path λ, which isn't calculated. Correlations that make electrons heavier are left out."], "values": {"plasma_frequency_eV": 2.66, "rms_fermi_velocity_1e5_m_per_s": 4.32, "resistivity_times_mean_free_path_1e-16_ohm_m2": 33.7, "lowest_plasma_frequency_eV": 1.27, "highest_plasma_frequency_eV": 3.77, "resistivity_times_mean_free_path_along_best_axis_1e-16_ohm_m2": 20.6, "resistivity_times_mean_free_path_along_worst_axis_1e-16_ohm_m2": 91.9}, "structure": {"cell": {"a": 7.347, "b": 4.368, "c": 8.726, "beta": 110.56}, "sites": [["Ba", "2e", 0.1698, 0.25, 0.3835], ["Ba", "2e", 0.2099, 0.25, 0.9605], ["Au", "2e", 0.648, 0.25, 0.3042], ["Ga", "2e", 0.5546, 0.25, 0.7156], ["N", "2e", 0.8233, 0.25, 0.8352]], "relaxed_in": "r²SCAN+rVV10", "starting_structure": "a calculated one from the Alexandria database"}, "ground_state": {"method": "r²SCAN+rVV10", "program": "dft", "energy_above_hull_meV_per_atom": 57, "magnetic_order": "none"}, "notes_on_the_results": {"notes": ["The plasma frequency is 3.77 eV along b, 2.31 along a and 1.27 normal to the ab plane, with a root mean square of 2.66. On their own k-mesh, these sums have 0.38 states per eV and atom at the Fermi level.", "The resistivity times λ is 20.6 × 10⁻¹⁶ Ω m² along b, 33.6 along a and 91.9 normal to the ab plane, with a harmonic mean of 33.7."]}, "run_times": {"this_property": ["r²SCAN+rVV10 single point with band energies, 5 runs (10 atoms, 180 k-points): from 13 s (bands at 84 k-points) to 25 s (bands at 320 k-points) on 16 vCPUs (AMD EPYC), summing to 1.7 min.", "BoltzTraP2, band interpolation and Boltzmann transport, 3 runs (10 atoms, 5 bands): from 3 s (84 irreducible k-points) to 5 s (592 irreducible k-points) on 4 vCPUs (AMD EPYC), summing to 12 s.", "Together these used 28 vCPU-minutes."]}}